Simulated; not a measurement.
{"formula": "AgMnSe2", "space_group": "P-3m1", "property": "magnetic ground state among collinear orders", "method": {"name": "r²SCAN", "program": "dft", "known_error": "On metals of V to Ni other than oxides and halides in our tests, it told rightly whether a magnet has a net moment or is an antiferromagnet in 82 of 96, made strong magnets' net moments 14% too large on average, and gave moments to 13 of 22 that have no magnetic order. Its competing phases and elements may have used any of our builds. Put on one zero, their energies agreed within 0.13 meV per atom in nine of ten, but about one magnetic run in fifty ended in another state."}, "notes": ["The moments are spins alone, and a site's is that within a sphere whose radius is about 0.4 of its atom's shortest bond.", "The polarisation is averaged over about 0.1 eV.", "Without a U, r²SCAN can turn an insulating sulfide or selenide with moments into a metal, as r²SCAN did GaV₄S₈ in our tests, though most such metals had no gap in HSE06 either.", "r²SCAN can give a metal moments that are too large, or that the real one lacks, and can choose the wrong order."], "caution": "Some of these results are doubtful; see the notes after them.", "values": {"magnetic_order": "ferromagnetic", "kind_of_order_is_decided_in_this_method": true, "net_moment_μB_per_formula_unit": 4.0, "magnetisation_T": 0.57, "site_moments_μB": {"Ag": -0.04, "Mn": 4.06, "Se": -0.1}, "spin_polarisation_at_fermi_level_percent": 100, "whole_band_gap_of_the_insulating_spin_eV": 1.28, "list_of_orders": [{"order": "parallel spins", "energy_meV_per_magnetic_atom": 0}, {"order": "spins opposed in 2/3 of the Mn–Mn pairs at 3.82 Å and all at 6.43 Å", "energy_meV_per_magnetic_atom": 65}, {"order": "spins opposed in none of the Mn–Mn pairs at 3.82 Å and all at 6.43 Å", "energy_meV_per_magnetic_atom": 72}, {"order": "spins opposed in 2/3 of the Mn–Mn pairs at 3.82 Å and none at 6.43 Å", "energy_meV_per_magnetic_atom": 76}]}, "structure": {"cell": {"a": 3.818, "c": 6.433}, "sites": [["Ag", "1a", 0, 0, 0], ["Mn", "1b", 0, 0, 0.5], ["Se", "2d", "1/3", "2/3", 0.2767]], "relaxed_in": "r²SCAN", "starting_structure": "a calculated one from the Alexandria database"}, "ground_state": {"method": "r²SCAN", "program": "dft", "energy_above_hull_meV_per_atom": 26}, "notes_on_the_results": {"notes": ["By their coarse meshes of k-points, the list's energies can be several meV off.", "The crystal's relaxation began in space group R-3m with 4 atoms in the primitive cell, and didn't keep that symmetry.", "This is the lowest state found from 15 collinear starts. The list's distances and energies, per Mn, are from rougher runs with fewer k-points, on one structure close to the final one. With the two compared states relaxed and with the full k-points, the best other state (spins opposed in 2/3 of the pairs at 3.82 Å and none at 6.43 Å) lies 59 meV per Mn higher.", "Parallel spins gain 132 meV per Mn by a distortion that changes the crystal's symmetry, to which an opposed order led, and the comparison allows for that.", "It is a half-metal, with its gap in the minority spin."]}}